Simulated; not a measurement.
{"formula": "InGeTe3", "space_group": "R-3", "property": "point defect", "of": {"defect": "F on Te's site"}, "method": {"name": "HSE06 supercell at one k-point, with the atoms held where r²SCAN+rVV10 left them after a search in PBEsol, and corrected for its size", "program": "VASP 6.6.1, with our DFT code for the band gap and the permittivities, and pydefect 0.10.1 for the correction", "known_error": "Twenty donors' levels were 0.13 eV from measured ones on average, but the eight deeper than 0.1 eV were 0.3 off and the worst 1.2."}, "notes": ["Charges from +1 to −1 were calculated, in a supercell of 50 atoms whose images lie 10.9 Å apart. There, at one mean-value k-point, away from Γ, VASP relaxed eleven defect structures with PBEsol, and then, with r²SCAN+rVV10, the best at each charge that the defect held. A relaxation stops, often at its first step in the second functional, once it is predicted to gain under 4 meV more in the first or 8 meV in the second, and that gain is counted. One that runs out of steps may have up to 50 meV left. The size correction (after Kumagai and Oba) uses a static permittivity of 10 to 22 by axis.", "Only the nearest neighbours are listed, so longer bonds may be left out.", "The remaining notes are on the crystal's structure and ground state.", "Without spin–orbit coupling, a narrow gap in r²SCAN+rVV10 of a compound of Sb, Te, Hg or Tl can be too wide as well as too narrow.", "With spin–orbit coupling a gap in r²SCAN+rVV10 is usually too narrow, so it needn't be nearer the real one than the gap without."], "structure": {"cell": {"a": 7.144, "c": 21.591}, "sites": [["In", "6c", 0, 0, 0.1664], ["Ge", "6c", 0, 0, 0.4442], ["Te", "18f", 0.0012, 0.348, 0.4119]], "relaxed_in": "r²SCAN+rVV10", "starting_structure": "a calculated one from the Open Quantum Materials Database"}, "values": {"host_band_gap_eV": 1.15, "stable_charges": [1, -1], "transition_levels": [{"charges": "+1/-1", "above_valence_band_eV": 0.83, "below_conduction_band_eV": 0.32}]}, "ground_state": {"method": "r²SCAN+rVV10", "program": "our DFT code", "energy_above_hull_meV_per_atom": 0, "magnetic_order": "none"}, "notes_on_the_results": {"notes": ["VASP then ran HSE06 on three of the defect's structures and on the perfect cell, with the atoms held. Those are the states that were stable in r²SCAN or might become so, and the hybrid hasn't tested any other charge. The valence-band top is the perfect cell's highest level, moved by r²SCAN's step from its k-point to the true top, and the gap of 1.1 eV is HSE06's by our DFT code. These values leave out spin–orbit coupling, which narrows the ground state's gap by 0.16 eV.", "As the Fermi level rises through the gap, the defect's charge goes from +1 to −1. (+1/−1) lies 0.83 eV above the valence-band top and 0.32 eV below the conduction-band bottom. It takes more than one electron at once (negative U), and there the charge 0 lies 0.31 eV higher by a hydrogen-like estimate.", "Counting from the valence-band top, the study from r²SCAN+rVV10's energies, in the same gap, has (+1/−1) at 0.68 eV.", "At a charge of +1, it has 1 Ge at 1.80 Å, where Te had 1 Ge at 2.58 Å and 2 In at 3.01 Å (of which 2 In are now 3.68 Å away), and lies 0.9 Å off the site. At a charge of −1, it has 2 In at 2.26 Å, where Te had 1 Ge at 2.58 Å and 2 In at 3.01 Å (of which 1 Ge is now 2.82 Å away), and lies 1.3 Å off the site."]}, "run_times": {"this_property": ["Our DFT code, r²SCAN single point, 2 runs (10 atoms): 7 s (50 k-points) and 13 s (128 k-points) on 4 vCPUs (AMD EPYC).", "Our DFT code, r²SCAN single point with band energies, 2 runs (10 atoms, 81 k-points): 7 s (bands at 60 k-points) and 8 s (bands at 88 k-points) on 16 vCPUs (AMD EPYC).", "Our DFT code, r²SCAN single point with band energies, 5 runs (10 atoms): from 10 s (81 k-points, bands at 7 k-points) to 23 s (81 k-points, bands at 19 k-points) on 4 vCPUs, summing to 69 s.", "Our DFT code, HSE06 single point with band energies (10 atoms, 4×4×4 k-mesh, bands at 3 k-points): 1.7 min on 16 vCPUs (AMD EPYC).", "Our DFT code, r²SCAN DFPT Γ-point phonons, permittivity and Born charges with their ground state (10 atoms, 81 k-points, 9×9×9 k-mesh for the density and further k-points of its own for the field's response): 2.8 min on 16 vCPUs (AMD EPYC).", "pydefect, finite-size charge corrections, 12 runs: 2 to 3 s each on 4 vCPUs (AMD EPYC), summing to 27 s.", "Its runs, timed or not, include those on the perfect crystal, and the semilocal search for the defect's structures."]}}